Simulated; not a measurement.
{"formula": "ZnRe2O8", "space_group": "P-3m1", "property": "band gap under pressure", "method": {"name": "r²SCAN+rVV10, from cells of slightly less and more volume with the shape and atoms relaxed, at 0 K", "program": "dft", "known_error": "In our tests of r²SCAN on nine mostly stiff crystals without moments, the gap's dE/d ln V was on average 1.0 eV from the measured one and its dE/dP 7 meV per GPa, though a soft crystal's error per GPa can be many times that."}, "notes": ["Its molecules, chains or layers are only weakly bound to one another, so the modulus, and any slope per GPa, is rough.", "The slopes leave out spin–orbit coupling, which can change them.", "The remaining notes are on the crystal's structure and ground state.", "The gap in r²SCAN+rVV10 is typically 20 to 30% too narrow, by our tests."], "caution": "Some of these results are doubtful; see the notes after them.", "values": {"gap_slope_with_pressure_meV_per_GPa": -77.8, "gap_slope_with_log_volume_eV": 1.51, "least_direct_gap_slope_with_log_volume_eV": 0.91, "hydrostatic_bulk_modulus_GPa": 19.4}, "structure": {"cell": {"a": 5.714, "c": 6.002}, "sites": [["Zn", "1a", 0, 0, 0], ["Re", "2d", "1/3", "2/3", 0.2905], ["O", "2d", "1/3", "2/3", 0.5757], ["O", "6i", 0.1682, 0.8318, 0.1962]], "relaxed_in": "r²SCAN+rVV10", "starting_structure": "a calculated one from the Materials Project"}, "ground_state": {"method": "r²SCAN+rVV10", "program": "dft", "energy_above_hull_meV_per_atom": 0, "band_gap_eV": 4.45, "band_gap_with_spin_orbit_eV": 4.4, "magnetic_order": "none"}, "notes_on_the_results": {"notes": ["With 2% less and more volume (steps of 0.02 in ln V), and the shape and atoms relaxed, the pressure changes by +0.38 and −0.39 GPa, which is a bulk modulus of 19.4 GPa. Each 1% of volume changes a by −0.02% and c by 1.03%.", "The r²SCAN+rVV10 gap changes by −30 meV when squeezed and by +30 meV when stretched, so dE/d ln V is 1.51 eV and dE/dP is −77.8 meV per GPa.", "The least direct gap changes by −18 meV when squeezed and by +19 meV when stretched, so its dE/d ln V is 0.91 eV and its dE/dP is −46.9 meV per GPa.", "Its elastic constants didn't settle whether the structure is mechanically stable, and these results are for it with its symmetry kept.", "A slope of under 1 eV in the volume is within the method's error, so even its sign is unsure.", "The remaining notes are on the crystal's structure and ground state.", "The crystal's relaxation began in space group P-3 with 11 atoms in the primitive cell, and ended within 0.03 Å of the higher symmetry of space group P-3m1."]}, "run_times": {"this_property": ["r²SCAN+rVV10 relaxation in a fixed cell, 7 runs (11 atoms, 288 k-points): from 7 s (1 step) to 23 s (5 steps) on 16 vCPUs, summing to 86 s.", "r²SCAN+rVV10 single point with band energies, 3 runs (11 atoms, 4×4×4 k-mesh, bands at 51 k-points): 9 to 11 s each on 4 vCPUs (AMD EPYC), summing to 30 s.", "Together these used 25 vCPU-minutes."]}}